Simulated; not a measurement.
{"series": "Core levels after a step on hydroxylated monoclinic ZrO₂(-111), with 4.5 bridging OH per nm²: HY replaces a surface OH with Y, releasing H₂O", "what_changes": "the molecule HY", "about": "These values are gathered from the members' own records, and the series may have further members that aren't given here. A pair of members is compared in the methods that have both. The methods disagree on it if two put it in opposite orders, each by more than any stated margin, and it's otherwise too close to tell if one is within that margin. Signs are counted likewise. A percentage is null where the mean size is within the margin. Agreement between methods doesn't show that they're right.", "quantities": [{"quantity": "O 1s binding energy from the clean face's vacuum level, in eV", "methods_and_checks": ["Plane-wave PAW DFT in VASP 6.6.1, as the difference of total energies with and without a core hole, corrected on a surface for the hole's periodic images. Each functional takes the same structure, which r²SCAN+rVV10 in our DFT code relaxed, mostly from a learned potential's proposal. Each element's binding energies are tied to one measured line, so the functionals' agreement on their size shows little, and it's their changes between members that test them. The runs have a frozen core, and on our test molecules r²SCAN's 2p shifts of Al, Si, P and S were on average 6 to 7% larger than all-electron PySCF's, by up to 0.6 eV, and some metals' were off by as large a share or more. A small shift whose initial- and final-state parts nearly cancel can be off by a larger one. A member with unlike atoms of an element gives the sort that its note names. Unless the quantity names an element, that atom can be of another element from one member to the next, as the one that binds comes first. Outside metals each face has its own zero, its vacuum level, so a change of binding energy between faces includes that of their potentials, and spectra wouldn't show it as it stands. Members can differ in their site and coverage, and their own records have the known errors."], "members": [{"member": "CF₃COOH", "note": "1s of O in C2F3O2, bonded to C, and to Zr of the surface; its sort is unchecked against measurements", "r²SCAN": 537.13, "HSE06": 537.12, "PBEsol": 537.12}, {"member": "MeSO₃H", "note": "1s of O in CH3O3S, bonded to S, and to Zr of the surface; its sort is unchecked against measurements", "r²SCAN": 537.13, "HSE06": 537.13, "PBEsol": 537.14}], "agreement": {"margin": 0.1, "all methods": {"on_each_member's_sign": {"agree": 2, "disagree": 0}, "on_each_pair's_order": {"agree": 0, "disagree": 0, "too_close_to_tell": 1}}, "HSE06 against r²SCAN": {"on_each_member's_sign": {"agree": 2, "disagree": 0}, "on_each_pair's_order": {"agree": 0, "disagree": 0, "too_close_to_tell": 1}, "mean_difference": -0.005, "mean_absolute_difference_as_percent_of_the_mean_size": 0.0, "mean_absolute_difference_in_changes_between_members_as_percent_of_their_mean_size": null}, "PBEsol against r²SCAN": {"on_each_member's_sign": {"agree": 2, "disagree": 0}, "on_each_pair's_order": {"agree": 0, "disagree": 0, "too_close_to_tell": 1}, "mean_difference": 0.0, "mean_absolute_difference_as_percent_of_the_mean_size": 0.0, "mean_absolute_difference_in_changes_between_members_as_percent_of_their_mean_size": null}}}, {"quantity": "C 1s binding energy from the clean face's vacuum level, in eV", "methods_and_checks": ["Plane-wave PAW DFT in VASP 6.6.1, as the difference of total energies with and without a core hole, corrected on a surface for the hole's periodic images. Each functional takes the same structure, which r²SCAN+rVV10 in our DFT code relaxed, mostly from a learned potential's proposal. Each element's binding energies are tied to one measured line, so the functionals' agreement on their size shows little, and it's their changes between members that test them. The runs have a frozen core, and on our test molecules r²SCAN's 2p shifts of Al, Si, P and S were on average 6 to 7% larger than all-electron PySCF's, by up to 0.6 eV, and some metals' were off by as large a share or more. A small shift whose initial- and final-state parts nearly cancel can be off by a larger one. A member with unlike atoms of an element gives the sort that its note names. Unless the quantity names an element, that atom can be of another element from one member to the next, as the one that binds comes first. Outside metals each face has its own zero, its vacuum level, so a change of binding energy between faces includes that of their potentials, and spectra wouldn't show it as it stands. Members can differ in their site and coverage, and their own records have the known errors."], "members": [{"member": "CF₃COOH", "note": "1s of C in C2F3O2, bonded to 2 O and C; its own record has a doubt; its sort is unchecked against measurements. Its energy was slow to settle, probably as electrons drifted into a level that the hole pulls down, so every functional's value may include some or all of that transfer.", "r²SCAN": 293.78, "HSE06": 294.17, "PBEsol": 293.56}, {"member": "EtSH", "note": "1s of C in C2H5S, bonded to 2 H, C and S; its sort is unchecked against measurements", "r²SCAN": 289.35, "HSE06": 289.38, "PBEsol": 289.37}, {"member": "MeSO₃H", "note": "1s of C in CH3O3S, bonded to 3 H and S; its sort is unchecked against measurements", "r²SCAN": 291.09, "HSE06": 291.17, "PBEsol": 291.03}, {"member": "aniline", "note": "1s of C in C6H6N, bonded to H and 2 C, and to Zr of the surface; its sort is unchecked against measurements", "r²SCAN": 288.46, "HSE06": 288.51, "PBEsol": 288.56}], "agreement": {"margin": 0.1, "all methods": {"on_each_member's_sign": {"agree": 4, "disagree": 0}, "on_each_pair's_order": {"agree": 6, "disagree": 0}}, "HSE06 against r²SCAN": {"on_each_member's_sign": {"agree": 4, "disagree": 0}, "on_each_pair's_order": {"agree": 6, "disagree": 0}, "mean_difference": 0.138, "mean_absolute_difference_as_percent_of_the_mean_size": 0.0, "mean_absolute_difference_in_changes_between_members_as_percent_of_their_mean_size": 6.3}, "PBEsol against r²SCAN": {"on_each_member's_sign": {"agree": 4, "disagree": 0}, "on_each_pair's_order": {"agree": 6, "disagree": 0}, "mean_difference": -0.04, "mean_absolute_difference_as_percent_of_the_mean_size": 0.0, "mean_absolute_difference_in_changes_between_members_as_percent_of_their_mean_size": 5.9}}}, {"quantity": "shift from the substrate's own line, of a surface atom that the species has changed, in eV", "methods_and_checks": ["Plane-wave PAW DFT in VASP 6.6.1, as the difference of total energies with and without a core hole, corrected on a surface for the hole's periodic images. Each functional takes the same structure, which r²SCAN+rVV10 in our DFT code relaxed, mostly from a learned potential's proposal. Each element's binding energies are tied to one measured line, so the functionals' agreement on their size shows little, and it's their changes between members that test them. The runs have a frozen core, and on our test molecules r²SCAN's 2p shifts of Al, Si, P and S were on average 6 to 7% larger than all-electron PySCF's, by up to 0.6 eV, and some metals' were off by as large a share or more. A small shift whose initial- and final-state parts nearly cancel can be off by a larger one. A member with unlike atoms of an element gives the sort that its note names. Unless the quantity names an element, that atom can be of another element from one member to the next, as the one that binds comes first. Outside metals each face has its own zero, its vacuum level, so a change of binding energy between faces includes that of their potentials, and spectra wouldn't show it as it stands. Members can differ in their site and coverage, and their own records have the known errors."], "members": [{"member": "CF₃COOH", "note": "3d5/2 of surface Zr bonded to 6 O, and to O of the species; its sort is unchecked against measurements", "r²SCAN": 0.13, "HSE06": 0.15, "PBEsol": 0.13}, {"member": "EtSH", "note": "3d5/2 of surface Zr bonded to 6 O, and to S of the species; its sort is unchecked against measurements", "r²SCAN": -0.11, "HSE06": -0.11, "PBEsol": -0.1}, {"member": "MeSO₃H", "note": "3d5/2 of surface Zr bonded to 6 O, and to O of the species; the mean of 1 at -0.26 and 1 at 0.23 in r²SCAN; its sort is unchecked against measurements", "r²SCAN": -0.02, "HSE06": -0.01, "PBEsol": -0.01}, {"member": "aniline", "note": "3d5/2 of surface Zr bonded to 6 O, and to N of the species; its sort is unchecked against measurements", "r²SCAN": -0.34, "HSE06": -0.35, "PBEsol": -0.32}], "agreement": {"margin": 0.1, "all methods": {"on_each_member's_sign": {"agree": 2, "disagree": 0, "too_close_to_tell": 2}, "on_each_pair's_order": {"agree": 5, "disagree": 0, "too_close_to_tell": 1}}, "HSE06 against r²SCAN": {"on_each_member's_sign": {"agree": 3, "disagree": 0, "too_close_to_tell": 1}, "on_each_pair's_order": {"agree": 5, "disagree": 0, "too_close_to_tell": 1}, "mean_difference": 0.005, "mean_absolute_difference_as_percent_of_the_mean_size": 6.7, "mean_absolute_difference_in_changes_between_members_as_percent_of_their_mean_size": 6.7}, "PBEsol against r²SCAN": {"on_each_member's_sign": {"agree": 2, "disagree": 0, "too_close_to_tell": 2}, "on_each_pair's_order": {"agree": 5, "disagree": 0, "too_close_to_tell": 1}, "mean_difference": 0.01, "mean_absolute_difference_as_percent_of_the_mean_size": 6.7, "mean_absolute_difference_in_changes_between_members_as_percent_of_their_mean_size": 4.0}}}, {"quantity": "S 2p3/2 binding energy from the clean face's vacuum level, in eV", "methods_and_checks": ["Plane-wave PAW DFT in VASP 6.6.1, as the difference of total energies with and without a core hole, corrected on a surface for the hole's periodic images. Each functional takes the same structure, which r²SCAN+rVV10 in our DFT code relaxed, mostly from a learned potential's proposal. Each element's binding energies are tied to one measured line, so the functionals' agreement on their size shows little, and it's their changes between members that test them. The runs have a frozen core, and on our test molecules r²SCAN's 2p shifts of Al, Si, P and S were on average 6 to 7% larger than all-electron PySCF's, by up to 0.6 eV, and some metals' were off by as large a share or more. A small shift whose initial- and final-state parts nearly cancel can be off by a larger one. A member with unlike atoms of an element gives the sort that its note names. Unless the quantity names an element, that atom can be of another element from one member to the next, as the one that binds comes first. Outside metals each face has its own zero, its vacuum level, so a change of binding energy between faces includes that of their potentials, and spectra wouldn't show it as it stands. Members can differ in their site and coverage, and their own records have the known errors."], "members": [{"member": "EtSH", "note": "2p3/2 of S in C2H5S, bonded to C, and to 2 Zr of the surface; its sort is unchecked against measurements", "r²SCAN": 166.02, "HSE06": 166.07, "PBEsol": 166.16}, {"member": "MeSO₃H", "note": "2p3/2 of S in CH3O3S, bonded to 3 O and C; its sort is unchecked against measurements", "r²SCAN": 173.57, "HSE06": 173.78, "PBEsol": 173.2}], "agreement": {"margin": 0.1, "all methods": {"on_each_member's_sign": {"agree": 2, "disagree": 0}, "on_each_pair's_order": {"agree": 1, "disagree": 0}}, "HSE06 against r²SCAN": {"on_each_member's_sign": {"agree": 2, "disagree": 0}, "on_each_pair's_order": {"agree": 1, "disagree": 0}, "mean_difference": 0.13, "mean_absolute_difference_as_percent_of_the_mean_size": 0.1, "mean_absolute_difference_in_changes_between_members_as_percent_of_their_mean_size": 2.1}, "PBEsol against r²SCAN": {"on_each_member's_sign": {"agree": 2, "disagree": 0}, "on_each_pair's_order": {"agree": 1, "disagree": 0}, "mean_difference": -0.115, "mean_absolute_difference_as_percent_of_the_mean_size": 0.2, "mean_absolute_difference_in_changes_between_members_as_percent_of_their_mean_size": 6.8}}}]}